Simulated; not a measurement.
{"formula": "CeFe4P12", "space_group": "Im-3", "property": "an insulator's quasiparticle gap, as photoemission measures it", "method": {"name": "G₀W₀, starting from the crystal as relaxed in r²SCAN", "program": "dft", "settings": {"start": "r²SCAN"}, "as_run": ["G₀W₀ from r²SCAN, by the DFT code, on the structure that r²SCAN relaxed in the DFT code, with the screening's full dependence on frequency and without spin–orbit coupling or phonons."], "by_quantity": ["band gap, least direct gap: G₀W₀ from r²SCAN"], "in_general": "One step of many-body perturbation theory corrects a starting functional's band edges for screened exchange and correlation. Excitons, phonons and spin–orbit coupling, which usually lower absorption edges, are left out. Started from r²SCAN it averaged 0.1 eV above 24 simple solids' measured gaps, and started from HSE06 0.3, scattering by 0.2. Those tests extrapolated the basis, where this calculation takes the DFT code's correction for it, and their errors needn't hold where compact d or f levels form a band edge. The DFT code calculates the quasiparticle levels. Our own scripts extrapolate them in k-points, apply the DFT code's correction for the incomplete basis, interpolate the corrections onto the crystal's denser bands, and for heavy atoms may estimate spin–orbit coupling from its effect in r²SCAN."}, "notes": ["G₀W₀ from r²SCAN, by the DFT code, on the structure that r²SCAN relaxed in the DFT code, with the screening's full dependence on frequency and without spin–orbit coupling or phonons."], "caution": "Some of these results are doubtful; see the notes after them.", "structure": {"cell": {"a": 7.761}, "sites": [["Ce", "2a", 0, 0, 0], ["Fe", "8c", 0.25, 0.25, 0.25], ["P", "24g", 0, 0.151, 0.3513]], "relaxed_in": "r²SCAN", "starting_structure": "a calculated one from the Materials Project"}, "values": {"band_gap_by_G₀W₀_from_r²SCAN_in_eV": 0.7, "least_direct_gap_by_G₀W₀_from_r²SCAN_in_eV": 0.72, "excess_of_the_least_direct_gap_over_the_band_gap_by_G₀W₀_from_r²SCAN_in_eV": 0.02}, "notes_on_the_results": {"notes": ["Band gap by G₀W₀: 0.70 eV, indirect, from Γ to N. The least direct gap is 0.72 eV, at Γ. Other k-points, in another valley or along a flat band, lie so near an edge in energy that whether the gap is direct is too close to tell. Taken at face value, the conduction band is about as high at a point near k = (0.75, 0.25, 0.25) as at N. Here k is in the reciprocal axes of the conventional cell.", "In r²SCAN, G₀W₀'s two edge states lie 0.62 eV apart. That is 0.06 eV more than r²SCAN's gap, so they aren't both r²SCAN's own band edges. With bare exact exchange in place of r²SCAN's exchange and correlation they would lie 8.1 eV apart, so screening takes back 7.4 eV. The quasiparticles' weights Z are 0.62 at the top and 0.54 at the bottom.", "Convergence: 64 k-points, with the screening and the empty bands cut off at 100 eV, give an unconverged 0.84 eV between the final edge states. Extrapolating the mesh, from 32 and 64 points, changes that by −0.01 eV. The DFT code's own correction for the incomplete basis, taken from two further runs on that finer mesh, one without it and one with it and with the program's own choice of bands and screening cutoff, changes those states' separation by −0.14 eV. The numerical error is about ±0.25 eV, mostly from the basis. That error's share from the basis isn't measured for this crystal, but is taken as 40% of the correction, and at least 0.25 eV.", "A quasiparticle's weight is so low that the one-step correction is unreliable. The compact d and f levels of Ce and Fe converge very slowly with the basis in GW, so where they form a band edge, the gap rests on the DFT code's correction for that basis, and may be off by a few tenths of an eV. If the gap lies between d levels of Fe, it is among the least sure in GW, and two starts can differ by over 0.5 eV. An empty f level of Ce may form the conduction bottom. Spin–orbit coupling narrows r²SCAN's gap by 0.06 eV, and with its effect on each edge G₀W₀ would give about 0.63 eV."], "on_the_method": {"caveats": ["A quasiparticle's weight is so low that the one-step correction is unreliable. The compact d and f levels of Ce and Fe converge very slowly with the basis in GW, so where they form a band edge, the gap rests on the DFT code's correction for that basis, and may be off by a few tenths of an eV.", "An empty f level of Ce may form the conduction bottom.", "The numerical error is about ±0.25 eV, mostly from the basis. That error's share from the basis isn't measured for this crystal, but is taken as 40% of the correction, and at least 0.25 eV."], "uncertainty_of_the_calculation": {"band gap": "0.25 eV"}}}, "run_times": {"this_calculation": ["G₀W₀@r²SCAN quasiparticle energies with their ground state (17 atoms, 32 k-points, 599 bands, 100 eV screening cutoff): 2.0 min on 4 vCPUs (Intel Xeon).", "G₀W₀@r²SCAN quasiparticle energies with their ground state (17 atoms, 4×4×4 k-mesh, 599 bands, 100 eV screening cutoff): 24 s on 16 vCPUs (AMD EPYC).", "G₀W₀@r²SCAN quasiparticle energies without the basis correction, with their ground state (17 atoms, 4×4×4 k-mesh, 599 bands, 100 eV screening cutoff): 36 s on 16 vCPUs (Intel Xeon).", "G₀W₀@r²SCAN quasiparticle energies with the basis correction, with their ground state (17 atoms, 4×4×4 k-mesh, 402 bands, 100 eV screening cutoff): 34 s on 16 vCPUs (Intel Xeon).", "r²SCAN+SOC single point with band energies (17 atoms, 4×4×4 k-mesh, with a search for the band edges over many further k-points): 1.7 min on 16 vCPUs (AMD EPYC).", "r²SCAN single point with band energies (17 atoms, 5×5×5 k-mesh, bands at 2 k-points): 23 s on 4 vCPUs (Intel Xeon).", "Together these used 62 vCPU-minutes."]}}